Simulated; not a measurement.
{"formula": "AlN", "space_group": "P6_3mc", "property": "elastic stiffness", "method": {"name": "r²SCAN, from the stresses under strains of about 1% with the atoms relaxed, at 0 K", "program": "dft", "known_error": "In our tests of r²SCAN on semiconductors and insulators without moments, the bulk modulus was typically 6% from the measured one (167 crystals), and the shear modulus 4%, mostly too high (57)."}, "notes": ["The constants are the independent ones, in Voigt's notation, with x along a and y in the plane of a and b.", "The first three moduli are a polycrystal's, as Hill's means of Reuss's and Voigt's bounds, and they give the sound speeds and the Debye temperature. The hydrostatic bulk modulus is a single crystal's, in the limit of zero pressure. The minimum conductivity is Cahill's estimate of what vibrations alone would carry in the same solid fully disordered, at high temperature, and isn't the crystal's.", "An elastically stable crystal can still have unstable vibrations.", "The remaining notes are on the crystal's structure and ground state.", "The gap in r²SCAN is typically 20 to 30% too narrow, by our tests."], "caution": "The crystal's structure or ground state is in some doubt; see the notes after the results.", "structure": {"cell": {"a": 3.107, "c": 4.978}, "sites": [["Al", "2b", "1/3", "2/3", 0], ["N", "2b", "1/3", "2/3", 0.3816]], "relaxed_in": "r²SCAN", "starting_structure": "a measured one from the Crystallography Open Database"}, "values": {"bulk_modulus_GPa": 210, "shear_modulus_GPa": 133, "young_modulus_GPa": 329, "poisson_ratio": 0.24, "elastically_stable": true, "elastic_constants_GPa": {"C11": 408, "C12": 138, "C13": 105, "C33": 384, "C44": 123}, "density_g_per_cm3": 3.27, "hydrostatic_bulk_modulus_GPa": 210, "bulk_modulus_bounds_GPa": [210, 211], "shear_modulus_bounds_GPa": [132, 133], "universal_anisotropy_index": 0.03, "bulk_over_shear_modulus": 1.59, "young_moduli_along_x_y_z_GPa": [348, 348, 343], "linear_compressibilities_along_x_y_z_per_TPa": [1.48, 1.48, 1.79], "longitudinal_sound_speed_km_per_s": 10.9, "transverse_sound_speed_km_per_s": 6.37, "mean_sound_speed_km_per_s": 7.06, "debye_temperature_K": 963, "minimum_lattice_thermal_conductivity_W_per_m_K": 2.8}, "measured": ["The measured bulk modulus is 211 GPa (quoted by Toher et al., arXiv:1611.05714, 2016).", "The measured isotropic shear modulus is 130 GPa, at 295 K, by ultrasonic pulse-echo overlap, on a polycrystalline ceramic (Dodd et al., Journal of Materials Science, 2001).", "The measured isotropic Young's modulus is 320 GPa, at 295 K, by ultrasonic pulse-echo overlap, on a polycrystalline ceramic (Dodd et al., Journal of Materials Science, 2001).", "The measured isotropic Poisson's ratio is 0.234, at 295 K, by ultrasonic pulse-echo overlap, on a polycrystalline ceramic (Dodd et al., Journal of Materials Science, 2001).", "The measured hardness is 17.7 GPa, under a load of 0.5 N, at room temperature, by Vickers indentation, on the (0001) face of a single crystal (Yonenaga, Chemistry for Sustainable Development, 2001).", "The measured longitudinal speed of sound is 10.92 km/s, from the single-crystal elastic constants (assessed by Råsander and Moram, arXiv:1804.06924, 2018).", "The measured transverse speed of sound is 6.4 km/s, from the single-crystal elastic constants (assessed by Råsander and Moram, arXiv:1804.06924, 2018).", "The measured Debye temperature is 966 K, from the single-crystal elastic constants (assessed by Råsander and Moram, arXiv:1804.06924, 2018).", "The measured elastic constants are C₁₁ = 410.5 GPa, C₁₂ = 148.5 GPa, C₁₃ = 98.9 GPa, C₃₃ = 388.5 GPa and C₄₄ = 124.6 GPa, at room temperature, by vibrational spectroscopy, on a single crystal (quoted by Yousefpour and Bhattacharya, arXiv:2612.09144, 2026).", "The measured elastic constant C₆₆ is 130 GPa (quoted by Vashishta et al., Journal of Applied Physics, 2011).", "Crystals usually soften as they warm, so a modulus that is measured at room temperature tends to lie below the true one at 0 K.", "A hardness depends on the load, and on the sample's defects and grain size.", "Measured: C11 411 GPa (wurtzite, single crystal, Brillouin scattering).", "Measured: C11 410 GPa.", "Measured: C11 410 GPa (wurtzite, 300 K).", "Measured: C12 148.4 GPa (wurtzite).", "Measured: C12 149 GPa (wurtzite, 298 K).", "Measured: C12 140 GPa (hexagonal, single crystal, extracted by fitting measured SAW data, surface acoustic wave velocities).", "Measured: C13 99 GPa (wurtzite, 298 K).", "Measured: C13 98.9 GPa (single crystal, ultrasonic pulse-echo).", "Measured: C13 99 GPa.", "Measured: C33 389 GPa.", "Measured: C33 395 GPa (wurtzite).", "Measured: C33 395 GPa (hexagonal, single crystal, 298 K).", "Measured: C44 118 GPa.", "Measured: C44 118 GPa (hexagonal, single crystal, 298 K).", "Measured: Debye temperature 966 K (single crystal, from elastic constants, average of measured single-crystal elastic constants).", "Measured: Debye temperature 1150 K (298 K).", "Measured: Debye temperature 950 K.", "Measured: Poisson's ratio 0.237 (isotropic average of measured elastic constants).", "Measured: Poisson's ratio 0.24 (ceramic, substrate material).", "Measured: Poisson's ratio 0.24 (ceramic).", "Measured: Young's modulus 308 GPa (hexagonal, ceramic).", "Measured: Young's modulus 340 GPa.", "Measured: Young's modulus 320 GPa (ceramic).", "Measured: bulk modulus 208 GPa (wurtzite, powder, high-pressure XRD).", "Measured: bulk modulus 208 GPa (wurtzite).", "Measured: bulk modulus 210 GPa (wurtzite, 300 K, adiabatic, derived from single-crystal stiffnesses).", "Measured: density 3.25 g/cm³ (hexagonal, 293 K).", "Measured: density 3.3 g/cm³ (ceramic, AlN > 97%).", "Measured: density 3.26 g/cm³ (wurtzite, 300 K).", "Measured: longitudinal speed of sound 11.27 km/s.", "Measured: longitudinal speed of sound 10.92 km/s (single crystal, average of measured single-crystal elastic constants).", "Measured: longitudinal speed of sound 10127 m/s (wurtzite).", "Measured: mean speed of sound 7.092 km/s (single crystal, average of measured single-crystal elastic constants).", "Measured: shear modulus 131 GPa.", "Measured: shear modulus 131 GPa (ceramic, average over several tests, plate impact tests).", "Measured: transverse speed of sound 6.27 km/s (ceramic, density 3.23 g/cm3)."], "ground_state": {"method": "r²SCAN", "program": "dft", "energy_above_hull_meV_per_atom": 0, "magnetic_order": "none"}, "notes_on_the_results": {"notes": ["The remaining notes are on the crystal's structure and ground state.", "Only estimates put some other structures of this formula higher, so one may still be lower. They rest partly on a stored DFT result in the DFT code's r²SCAN, and partly on structures that a learned potential relaxed, and DFT didn't."]}, "run_times": {"this_property": ["r²SCAN relaxation in a fixed cell for the elastic constants, 4 runs (4 atoms, 600 k-points): from 16 s (3 steps) to 49 s (4 steps) on 4 vCPUs (Intel Xeon), summing to 2.2 min."]}}